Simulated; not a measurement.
{"formula": "C18H32O22Y2", "space_group": "P-1", "property": "refractive index and optical absorption", "method": {"name": "r²SCAN+rVV10 by independent particles, moved to HSE06's gap, without excitons, local fields, phonons or spin–orbit coupling", "program": "dft", "known_error": "In our tests on 54 crystals with direct gaps over 1.2 eV, it missed the refractive index measured below the gap by 3% on average, while Abbe numbers were about a quarter too high, and absorption near the edge was often only half the measured."}, "notes": ["Local fields, which are strong in a molecule or a molecular ion, would lower the index most along its bonds, and can halve the birefringence, though they hardly changed a carbonate's.", "The onsets share the error of HSE06's gap. In our tests on 150 semiconductors to which it gave 1 to 4 eV, HSE06 missed the measured gap by 0.3 eV on average, and was up to about 1 eV too narrow in ionic ones.", "Coordinates of k are in the reciprocal axes of the conventional cell.", "The remaining notes are on the crystal's structure and ground state.", "The gap in r²SCAN+rVV10 is typically 20 to 30% too narrow, by our tests."], "caution": "The crystal's structure or ground state is in some doubt; see the notes after the results.", "structure": {"cell": {"a": 9.092, "b": 9.309, "c": 9.629, "alpha": 75.65, "beta": 64.31, "gamma": 90.25}, "sites": [["Y", "2i", 0.065, 0.1213, 0.1401], ["H", "2i", -0.0219, 0.2428, 0.883], ["H", "2i", 0.0819, 0.6642, -0.0095], ["H", "2i", 0.096, 0.5757, 0.3167], ["H", "2i", 0.1262, 0.3135, 0.3942], ["H", "2i", 0.1795, 0.0761, 0.3909], ["H", "2i", 0.225, 0.4398, 0.9777], ["H", "2i", 0.3162, 0.3752, 0.0825], ["H", "2i", 0.3109, 0.6532, 0.4695], ["H", "2i", 0.3335, 0.169, 0.23], ["H", "2i", 0.2909, 0.7975, 0.1739], ["H", "2i", 0.3088, 0.9747, 0.5817], ["H", "2i", 0.4322, 0.6564, 0.8456], ["H", "2i", 0.4655, 0.4782, 0.6775], ["H", "2i", 0.4504, 0.7001, 0.9849], ["H", "2i", 0.4381, 0.932, 0.315], ["H", "2i", 0.4797, 0.8072, 0.1301], ["C", "2i", 0.0116, 0.1631, 0.6364], ["C", "2i", 0.0162, 0.57, 0.4411], ["C", "2i", 0.0478, 0.3081, 0.5185], ["C", "2i", 0.2243, 0.6584, 0.7182], ["C", "2i", 0.2986, 0.0476, 0.8386], ["C", "2i", 0.33, 0.6103, 0.5753], ["C", "2i", 0.4295, 0.0019, 0.5719], ["C", "2i", 0.4423, 0.0391, 0.6928], ["C", "2i", 0.4474, 0.5212, 0.5708], ["O", "2i", 0.0146, 0.2915, 0.9441], ["O", "2i", 0.0764, 0.0523, 0.5913], ["O", "2i", 0.0862, 0.8551, 0.2153], ["O", "2i", 0.1237, 0.7477, 0.7047], ["O", "2i", 0.1537, 1.0038, 0.8677], ["O", "2i", 0.2172, 0.3598, 0.0694], ["O", "2i", 0.2333, 0.0976, 0.2729], ["O", "2i", 0.2399, 0.613, 0.8465], ["O", "2i", 0.3239, 0.1036, 0.9356], ["O", "2i", 0.3819, 0.7384, 0.1601], ["O", "2i", 0.4855, 0.3166, 0.1224]], "relaxed_in": "r²SCAN+rVV10", "starting_structure": "a measured one from the Crystallography Open Database"}, "values": {"refractive_index_at_long_wavelengths": 1.72, "electronic_permittivity": 2.97, "refractive_index_at_589_nm": 1.81, "refractive_index_at_589_nm_by_polarisation": {"at 36° from a": 1.6, "at 31° from c": 1.76, "at 37° from b": 2.03}, "birefringence_at_long_wavelengths": 0.324, "birefringence_at_589_nm": 0.431, "abbe_number": 10, "onset_of_direct_absorption_at_1_per_μm_eV": 3.4, "onset_above_band_gap_eV": 0.01, "onset_of_direct_absorption_at_10_per_μm_eV": 3.68, "direct_absorption_at_589_nm_per_μm": 0, "efficiency_of_an_ideal_solar_cell_0.5_μm_thick_by_direct_absorption_percent": 1.5}, "ground_state": {"method": "r²SCAN+rVV10", "program": "dft", "energy_above_hull_meV_per_atom": 125, "magnetic_order": "none"}, "notes_on_the_results": {"notes": ["Every transition is moved up by 0.75 eV, which makes the least direct gap 3.38 eV, as in HSE06. That is also its band gap.", "The transition across r²SCAN+rVV10's least direct gap, at the zone-boundary point k = (0, 0, 0.5), is weak: its Kane energy 2|p|²/m is 0.07 eV, as a mean over polarisations. The first transition at that point whose mean Kane energy is 1 eV or more lies 0.35 eV higher.", "Some polarisation reaches 1 per μm at 3.38 eV, and at 3.68 eV all of them do, a spread of 0.29 eV. The first polarisation lies at 14° from a and the last at 30° from a, 21° apart. In between, the strongest absorption falls back to 0.66 per μm, at 3.61 eV.", "Up to 10 eV, the mean ε₂, smoothed by 0.1 eV, has peaks of 8.1 at 3.9 eV, 0.80 at 5.0 eV and 0.88 at 7.2 eV.", "The remaining notes are on the crystal's structure and ground state.", "Its volume ends 5% smaller than in the measured structure from which it began."]}, "run_times": {"this_property": ["HSE06 single point with band energies (74 atoms, 18 k-points, bands at 6 k-points): 52 s on 32 vCPUs (AMD EPYC).", "r²SCAN+rVV10 single point with independent-particle optics (74 atoms, 3×3×3 k-mesh, 313 bands, k·p interpolation between the k-points): 2.0 min on 16 vCPUs (AMD EPYC).", "r²SCAN+rVV10 single point with independent-particle optics (74 atoms, 3×3×3 k-mesh, 1 k-point for the optics, 112 empty bands): 42 s on 16 vCPUs (AMD EPYC).", "Together these used 71 vCPU-minutes."]}}